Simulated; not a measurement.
{"formula": "Ce4N2S3", "space_group": "C2/m", "property": "Bader charges", "method": {"name": "r²SCAN, with Bader's analysis of the density", "program": "our DFT code", "known_error": "In our tests on over 100 crystals, our DFT code's and VASP's mean charges of an element differed by 0.01 e in the median, and by about 0.3 e at most, in perchlorates, where our DFT code's match a calculation with all the electrons."}, "notes": ["Sites are numbered by element in the order of the structure's list, and are given only where an element's atoms differ by 0.05 e or more.", "A Bader charge is not an oxidation state: in a salt it's usually smaller, and in an alloy it also counts how the atoms share the space.", "Our own script averages the atoms' charges, and gives any maximum of the density on a bond between two like atoms of a non-metal or metalloid to those atoms.", "Electrons between the atoms, as in an electride, count as an atom's unless the density has a maximum there.", "The remaining notes are on the crystal's structure and ground state.", "r²SCAN leaves the 4f electron of trivalent Ce at the Fermi level, which can make an insulator a metal. A partly filled 4f shell has several states in r²SCAN, and a calculation can end in one that is up to 0.1 eV per atom above the lowest.", "r²SCAN can give a metal moments that are too large, or that the real one lacks, and can choose the wrong order."], "caution": "The crystal's structure or ground state is in some doubt; see the notes after the results.", "structure": {"cell": {"a": 13.535, "b": 4.002, "c": 10.437, "beta": 130.76}, "sites": [["Ce", "4i", 0.2511, 0, 0.3571], ["Ce", "4i", 0.4355, 0, 0.1379], ["N", "4i", 0.3497, 0, 0.6392], ["S", "2a", 0, 0, 0], ["S", "4i", 0.1645, 0, 0.7739]], "relaxed_in": "r²SCAN", "starting_structure": "a calculated one, made by putting other elements into a structure from the Materials Project or the Crystallography Open Database and relaxing it with the learned potential PET-OMat"}, "values": {"mean_charges_e": {"Ce": 1.86, "N": -1.66, "S": -1.37}, "charges_of_unlike_sites_e": {"Ce1": 1.91, "Ce2": 1.81}, "mean_basin_volumes_Å3": {"Ce": 20.9, "N": 17.8, "S": 31.7}}, "ground_state": {"method": "r²SCAN", "program": "our DFT code", "energy_above_hull_meV_per_atom": 0, "magnetic_order": "ferromagnetic", "kind_of_order_is_decided_in_this_method": false}, "notes_on_the_results": {"notes": ["The remaining notes are on the crystal's structure and ground state.", "The magnetic order is undecided, since the lowest states are too close to rank with confidence."]}, "run_times": {"this_property": ["Our DFT code, r²SCAN single point with Bader charges (9 atoms, 480 k-points, spin-polarised): 2.9 min on 16 vCPUs (Intel Xeon)."]}}